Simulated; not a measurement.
{"formula": "Gd6NiSi2S14", "space_group": "P3", "property": "relaxed structure and formation energy", "method": {"name": "r²SCAN", "program": "dft", "known_error": "On compounds other than oxides and halides in our tests, it missed measured formation enthalpies by 0.06 eV per atom and volumes by 1.6% on average. Its competing phases and elements may have used any of our builds. Put on one zero, their energies agreed within 0.13 meV per atom in nine of ten, but about one magnetic run in fifty ended in another state."}, "notes": ["A learned potential took the relaxation's first steps, and DFT finished it. No distortion of lower symmetry was looked for, except any that an order of spins or orbitals brings, so the crystal may be unstable against one.", "The hull is built from a list of measured and predicted phases of these elements, in the same method. Most of those were relaxed by a learned potential and then loosely by DFT, which in a few left the potential's cell as it was.", "In our tests the cohesive energies of 22 transition metals missed by 0.4 eV per atom on average, and a compound carries its elements' errors in proportion.", "A label such as Gd1 counts that element's sites, in the structure's order.", "Our list of phases has no other structure of this formula, so none was compared.", "Its gap is called direct or indirect in the zone of the magnetic cell, which is twice as large as the crystal's primitive cell and folds its bands.", "r²SCAN can choose the wrong magnetic order, or give one to a crystal that really has none."], "caution": "Some of these results are doubtful; see the notes after them.", "structure": {"cell": {"a": 9.914, "c": 5.68}, "sites": [["Gd", "3d", 0.1279, 0.3552, 0], ["Gd", "3d", 0.3564, 0.2292, 0.4993], ["Ni", "1a", 0, 0, 0.2772], ["Si", "1b", "1/3", "2/3", 0.4099], ["Si", "1c", "2/3", "1/3", 0.9157], ["S", "1b", "1/3", "2/3", 0.7785], ["S", "1c", "2/3", "1/3", 0.284], ["S", "3d", 0.0862, 0.2433, 0.5103], ["S", "3d", 0.1074, 0.5841, 0.2646], ["S", "3d", 0.2418, 0.1531, 0.0391], ["S", "3d", 0.5218, 0.1075, 0.77]], "relaxed_in": "r²SCAN", "before_relaxation": {"source": "a guess, made by putting other elements into another crystal's structure, and relaxing or resizing it with learned potentials", "space_group": "P3", "cell": {"a": 9.953, "c": 5.644}, "sites": [["Gd", "3d", 0.1248, 0.3542, 0], ["Gd", "3d", 0.3557, 0.2311, 0.4959], ["Ni", "1a", 0, 0, 0.2691], ["Si", "1b", "1/3", "2/3", 0.4092], ["Si", "1c", "2/3", "1/3", 0.9123], ["S", "1b", "1/3", "2/3", 0.7787], ["S", "1c", "2/3", "1/3", 0.282], ["S", "3d", 0.0838, 0.2424, 0.5007], ["S", "3d", 0.1087, 0.5861, 0.263], ["S", "3d", 0.2416, 0.1552, 0.0297], ["S", "3d", 0.5212, 0.1086, 0.7667]]}}, "values": {"formation_energy_eV_per_atom": -1.816, "energy_above_hull_meV_per_atom": 0, "cohesive_energy_eV_per_atom": 5.27, "band_gap_eV": 1.78, "gap_is_direct": true, "least_direct_gap_eV": 1.78, "density_g_per_cm3": 5.18, "volume_Å3_per_atom": 21.02, "magnetic_order": "antiferromagnetic", "kind_of_order_is_decided_in_this_method": true, "net_moment_μB_per_formula_unit": 0.0, "dimensions_of_bonding": 3, "is_polar": true, "nearest_neighbours_Å": {"Si–S": 2.09, "Ni–S": 2.5, "Gd–S": 2.73}, "neighbours": {"Gd1 and Gd2": "8 S at 2.73 to 3.23 Å", "Ni": "6 S at 2.50 Å [NiS₆ octahedron, angles 86 to 94°]", "Si1 and Si2": "4 S at 2.09 to 2.13 Å [SiS₄ tetrahedron, angles 106 to 113°]", "S1, S2, S4 and S6": "1 Si at 2.09 to 2.13 Å and 3 Gd at 2.81 to 3.00 Å", "S3": "1 Ni at 2.50 Å and 4 Gd at 2.74 to 3.06 Å", "S5": "1 Ni at 2.50 Å and 4 Gd (3 at 2.73 to 2.80 and 1 at 3.23 Å)"}, "shortest_distances_of_other_pairs_Å": {"Gd–Ni": 3.35, "Gd–Si": 3.58}, "lowest_mixture_of_other_formulas": [{"formula": "Gd4Si3S12", "space_group": "P2_1/c", "share_of_atoms": 0.551, "formation_energy_eV_per_atom": -1.624, "structure_is_from": "the Materials Project"}, {"formula": "Gd2S3", "space_group": "Pnma", "share_of_atoms": 0.362, "formation_energy_eV_per_atom": -2.356, "structure_is_from": "the Materials Project"}, {"formula": "NiS", "space_group": "P6_3/mmc", "share_of_atoms": 0.087, "formation_energy_eV_per_atom": -0.486}], "energy_above_that_mixture_meV_per_atom": -26}, "notes_on_the_results": {"notes": ["Through its 8 S, each Gd shares faces with 2 Gd and 1 Ni, edges with 4 Gd and 1 Si, and corners with 6 Gd, 1 Ni and 2 Si. Through its 6 S, Ni shares faces with 6 Gd, and corners with 6 Gd. Through its 4 S, each Si shares edges with 3 Gd, and corners with 6 Gd.", "The formation energy is relative to ferromagnetic hcp Gd, ferromagnetic fcc Ni, diamond Si and orthorhombic S₈.", "The relaxed crystal is itself among the listed phases, one built by analogy with a form of La₆NiSi₂S₁₄.", "Without a U, the gap in r²SCAN of a compound with moments on an open d shell can be several times too narrow."]}, "run_times": {"relaxation_and_ground_state": ["The learned potential PET-OMat, first guess at the structure, which DFT may not use (23 atoms): 8 s on 4 vCPUs (Intel Xeon).", "r²SCAN single point, 5 runs (23 atoms, 24 k-points, spin-polarised): from 37 s (light settings) to 84 s on 4 vCPUs (Intel Xeon), summing to 4.0 min.", "r²SCAN single point, 31 runs (spin-polarised): from 9 s (23 atoms, 24 k-points, light settings) to 2.0 min (23 atoms, 128 k-points) on 16 vCPUs, summing to 16 min.", "r²SCAN relaxation (23 atoms, 24 k-points, spin-polarised, 6 steps): 46 s on 16 vCPUs (Intel Xeon).", "r²SCAN single point with band energies, 2 runs (46 atoms, 4×4×4 k-mesh, spin-polarised): 2.0 min (bands at 16 k-points) and 3.1 min (bands at 22 k-points) on 16 vCPUs (Intel Xeon).", "Together these used 6.2 vCPU-hours."]}}